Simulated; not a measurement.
{"formula": "Co(SO4)2", "space_group": "C2/m", "property": "dielectric response", "method": {"name": "r²SCAN+U+rVV10 (U = 2.3 eV on Co) finite displacements for the vibrations and the Born charges, by forces and Berry phases, and HSE06 perturbation theory for the electronic permittivity, at 0 K, in its magnetic order", "program": "dft", "known_error": "In our tests of this method on magnetic insulators in which HSE06 gave a value, most of them with a U, the electronic permittivity was typically 5% from the measured one (12 crystals, whose mean errors reached 10%), and the static one typically 7% (15, many measured at room temperature, whose mean errors reached 21%), but no tested crystal was made of layers or chains."}, "notes": ["Perturbation theory here doesn't take r²SCAN with spin, so the electronic permittivity is HSE06's, on the same structure.", "The indices and the reflectance, at normal incidence, hold well below the gap and above the vibrations, and the polarisability is by Clausius and Mossotti's relation. A single permittivity is a mean over directions, and the single index and the reflectance follow from the mean electronic permittivity. The principal indices are listed lowest first, and the birefringence is their spread.", "Tensors have x along a and y in the plane of a and b, and a Born tensor is that of the atom at its site's listed position, with a row for each direction of the field. An element's sites are numbered in the structure's order.", "The listed frequencies are harmonic, at Γ and transverse, with each degenerate set given once. Stability away from Γ wasn't calculated.", "The remaining notes are on the crystal's structure and ground state.", "In our tests on oxides, the gap in r²SCAN with a U missed measured ones by 0.5 eV on average, and was about as often too wide as too narrow.", "r²SCAN+U+rVV10 can choose the wrong magnetic order, or give one to a crystal that really has none."], "caution": "Some of these results are doubtful; see the notes after them.", "structure": {"cell": {"a": 9.057, "b": 6.749, "c": 4.431, "beta": 99.01}, "sites": [["Co", "2a", 0, 0, 0], ["S", "4i", 0.195, 0, 0.6532], ["O", "4i", 0.1683, 0, 0.3095], ["O", "4i", 0.3521, 0, 0.7473], ["O", "8j", 0.1101, 0.1693, 0.7747]], "relaxed_in": "r²SCAN+U+rVV10 (U = 2.3 eV on Co)", "starting_structure": "a calculated one from the Alexandria database"}, "values": {"static_permittivity": 7.77, "electronic_permittivity": 4.01, "ionic_permittivity": 3.76, "refractive_index": 2.0, "principal_refractive_indices": [1.501, 1.965, 2.434], "birefringence": 0.933, "reflectance_below_the_gap": 0.112, "electronic_polarisability_Å3_per_formula_unit": 16.0, "static_permittivity_tensor": [[4.79, 0, -1.99], [0, 2.55, 0], [-1.99, 0, 16.0]], "electronic_permittivity_tensor": [[3.86, 0, -0.04], [0, 2.25, 0], [-0.04, 0, 5.92]], "born_charges_e": [{"site": "Co", "mean": 2.68, "tensor": [[2.42, 0, -0.54], [0, 1.03, 0], [-0.67, 0, 4.6]]}, {"site": "S", "mean": 3.57, "tensor": [[2.81, 0, -0.39], [0, 1.55, 0], [-4.36, 0, 6.35]]}, {"site": "O1", "mean": -1.49, "tensor": [[-0.5, 0, -0.32], [0, -0.43, 0], [0.44, 0, -3.53]]}, {"site": "O2", "mean": -1.08, "tensor": [[-1.12, 0, -0.28], [0, -0.55, 0], [0.77, 0, -1.56]]}, {"site": "O3", "mean": -1.17, "tensor": [[-1.2, -0.21, 0.63], [-0.06, -0.54, 0.02], [1.74, -0.04, -1.78]]}], "infrared_active_frequencies_cm-1": [151, 238, 267, 322, 384, 415, 487, 554, 565, 596, 618, 917, 918, 967, 1314], "permittivity_that_each_adds": [0.02, 0.67, 0.01, 1.28, 0.0, 0.02, 0.04, 0.06, 0.69, 0.02, 0.4, 0.04, 0.03, 0.42, 0.05], "other_optical_frequencies_cm-1": [73, 179, 203, 220, 270, 306, 342, 529, 565, 571, 635, 904, 905, 977, 1312], "highest_polar_longitudinal_frequency_cm-1": 1344}, "ground_state": {"method": "r²SCAN+U+rVV10", "program": "dft", "energy_above_hull_meV_per_atom": 150, "magnetic_order": "antiferromagnetic"}, "notes_on_the_results": {"notes": ["Of the 3.76 that the ions add to the mean permittivity, 1.28 comes from the vibration at 322 cm⁻¹ (kinetic energy 65% Co and 28% O), 0.69 from that at 565 cm⁻¹ (80% O and 17% Co) and 0.67 from that at 238 cm⁻¹ (94% O). The polar vibrations' mean frequency, weighted by what each adds and taken over inverse squares, is 361 cm⁻¹.", "The lowest optical vibration's kinetic energy is 75% O and 25% S, and the highest one's 62% O and 38% S.", "Where the gap without exact exchange is narrow or closed, as it is here, HSE06's electronic permittivity can be far off.", "The structure's symmetry forbids piezoelectricity.", "For comparison, the crystal was relaxed again and calculated wholly in PBEsol, with a U of 3.32 eV on Co, without dispersion forces. Its volume there is 25.9% larger. Its gap on the k-mesh is then 1.19 eV. That gives a mean electronic permittivity of 3.88 and a static one of 6.85, with the lowest vibration at 58 cm⁻¹. That relaxation, and any run in PBEsol with phonons or Berry phases, count in this record's times, but not in its values.", "The remaining notes are on the crystal's structure and ground state.", "The crystal's relaxation moved far from the starting structure."]}, "run_times": {"this_property": ["r²SCAN+U+rVV10 finite-difference Γ-point phonons with their ground state (22 atoms, 100 k-points, spin-polarised): 5.6 min on 16 vCPUs (AMD EPYC).", "r²SCAN+U+rVV10 single point with Berry-phase polarisation, 21 runs (22 atoms, 245 k-points, spin-polarised): 17 to 72 s each on 16 vCPUs (AMD EPYC), summing to 17 min.", "HSE06 single point (22 atoms, 30 k-points, spin-polarised): 5.9 min on 16 vCPUs (AMD EPYC).", "HSE06 DFPT permittivity and Born charges with their ground state (22 atoms, 30 k-points, further k-points of its own for the field's response, spin-polarised): 4.5 min on 32 vCPUs (AMD EPYC).", "PBEsol+U single point, 4 runs (22 atoms, spin-polarised): from 12 s (32 k-points) to 20 s (24 k-points, light settings) on 4 vCPUs (AMD EPYC), summing to 60 s.", "PBEsol+U search for the lowest filling of the orbitals, 2 runs (22 atoms, spin-polarised, light settings): 6 s (9 k-points) and 50 s (16 k-points) on 4 vCPUs (AMD EPYC).", "PBEsol+U relaxation, 3 runs (22 atoms, spin-polarised): from 9 s (30 k-points, 2 steps) to 34 s (32 k-points, 20 steps) on 16 vCPUs (AMD EPYC), summing to 58 s.", "PBEsol+U single point with band energies, 3 runs (22 atoms, 120 k-points, spin-polarised): from 12 s (bands at 15 k-points) to 26 s (bands at 87 k-points) on 16 vCPUs (AMD EPYC), summing to 53 s.", "PBEsol+U DFPT Γ-point phonons, permittivity and Born charges with their ground state (22 atoms, 72 k-points, further k-points of its own for the field's response, spin-polarised): 1.9 min on 16 vCPUs (AMD EPYC).", "Together these used 11 vCPU-hours."]}}